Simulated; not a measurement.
{"formula": "Ba3CaIr2O9", "space_group": "C2/c", "property": "orbital make-up of the electronic states", "method": {"name": "r²SCAN, with Löwdin's projections of the states", "program": "our DFT code", "known_error": "In our tests on 61 crystals, our DFT code and VASP agreed within 0.05 eV on a centre and 1 point on a share nine times in ten, but another choice of orbitals often changes a share by 10 to 60% of itself, and typically moves a centre by 0.1 eV, or by 0.3 for an early metal's d and 0.7 for a metal's p."}, "notes": ["Our DFT code projects the states on free atoms' orbitals, made orthogonal by Löwdin's method, and our own script averages over energy, so counts and shares are approximate.", "A shell's centre is the mean energy of the middle 80% of its filled states, over all its element's atoms, and its marks are the means around their 10% and 90% points. Its count includes its share of the bonds, so a formally empty shell has one too.", "What a shell has below the lowest energy that is counted, as in the 2s bands of N, O and F, is left out, so its count can be short.", "Energies are from the Fermi level, and states are counted down to −12 eV, or −17 for Ba 5p. A shell may have gaps between its marks, so its centre is a mean and needn't be a level. Weight in a distant band can pull a mark far out, and the centre too.", "Densities of states are of both spins, and are converged to about 5%, except beside narrow peaks and in dips. Those at the Fermi level are averaged over about 0.1 eV, so beside a steep edge they take in its tail.", "The rest of the states lies in shells that aren't named, such as most elements' outer s, or in no orbital, as between the atoms. Most metals' empty p shells aren't projected on, so their neighbours' counts and shares take in part of that weight.", "The empty d shells of Ba and Ca are projected on for the shares, and not for the counts.", "The d shells of Ba and Ca are wide enough to take in part of the neighbours' states, so their weight at the Fermi level can be too high.", "These states are calculated without spin–orbit coupling, which would split Ba 5p and Ir 5d.", "The remaining notes are on the crystal's structure and ground state.", "Without a U, r²SCAN can turn an insulating oxide or halide with moments into a metal.", "The magnetic orders were compared without spin–orbit coupling, which is strong on Ir, and can change which is lowest.", "r²SCAN can give a metal moments that are too large, or that the real one lacks, and can choose the wrong order."], "caution": "The crystal's structure or ground state is in some doubt; see the notes after the results.", "structure": {"cell": {"a": 5.901, "b": 10.207, "c": 14.572, "beta": 90.59}, "sites": [["Ba", "4e", 0, 0.0002, 0.25], ["Ba", "8f", 0.0019, 0.3333, 0.5863], ["Ca", "4a", 0, 0, 0], ["Ir", "8f", 0.0043, 0.3335, 0.1638], ["O", "4e", 0, 0.4894, 0.25], ["O", "8f", 0.0083, 0.1791, 0.0886], ["O", "8f", 0.2222, 0.4102, 0.4148], ["O", "8f", 0.2332, 0.2559, 0.2531], ["O", "8f", 0.2392, 0.4104, 0.0913]], "relaxed_in": "r²SCAN", "starting_structure": "a calculated one from the Materials Project"}, "values": {"filled_shells": {"Ba 5p": {"electrons_per_atom": 5.9, "centre_eV": -12.14, "lower_mark_eV": -12.4, "upper_mark_eV": -11.5}, "Ir 5d": {"electrons_per_atom": 6.3, "centre_eV": -4.74, "lower_mark_eV": -7.2, "upper_mark_eV": -0.4}, "O 2p": {"electrons_per_atom": 5.0, "centre_eV": -3.49, "lower_mark_eV": -6.4, "upper_mark_eV": -1.4}}, "states_at_the_fermi_level_per_eV_per_atom": 0.22, "mean_states_per_eV_per_atom_in_ranges_from_the_fermi_level": {"−1.5 to 0 eV": 0.36, "−0.3 to 0 eV": 0.38, "0 to 0.3 eV": 0.37, "0 to 1.5 eV": 0.18}, "shares_at_the_fermi_level_percent": {"Ir 5d": 49, "O 2p": 44, "Ba 5d": 4, "Ca 3d": 1, "the rest": 2}, "states_at_the_fermi_level_per_eV_per_atom_of_its_element": {"Ba 5d": 0.041, "Ca 3d": 0.028, "Ir 5d": 0.81, "O 2p": 0.16}}, "ground_state": {"method": "r²SCAN", "program": "our DFT code", "energy_above_hull_meV_per_atom": 8, "magnetic_order": "antiferromagnetic"}, "notes_on_the_results": {"notes": ["Within 1.5 eV of the Fermi level the density of states, per eV and atom and averaged over about 0.1 eV, is highest (0.64) at −0.35 eV. It stays above half of that from −0.88 to −0.12 eV. Within 1.5 eV of the Fermi level it is lowest (0.000) at the upper end of that range.", "The remaining notes are on the crystal's structure and ground state.", "Another structure of this formula, one from the Materials Project in space group P-3m1, lies 5 meV per atom below the crystal.", "The starting and relaxed structures are both distorted forms of one more symmetric crystal, but about different axes of it. The given structure, and any values by direction, are those of one domain of that distortion. A mixture of domains, or warmth, could average the distortion out.", "By the formula's charges, its Ir has four 5d electrons, and in an octahedron spin–orbit coupling usually leaves such an ion with no moment (J = 0). So the real crystal may well have no moments on Ir, and no order of them. In our tests K₂OsBr₆ and Ba₂YIrO₆ kept their moments even with the coupling, though both are really non-magnetic (Warzanowski et al., doi:10.1103/PhysRevB.108.125120, 2023; and Hammerath et al., arXiv:1707.06027, 2017)."]}, "run_times": {"this_property": ["Our DFT code, r²SCAN single point with density of states, 2 runs (60 atoms, 72 k-points, 385-point k-mesh for the density of states, spin-polarised): 22 to 24 min each on 16 vCPUs (AMD EPYC).", "Of these, the runs added for the analysis of the shells (methods run: r²SCAN) used 6.4 vCPU-hours.", "Of these, the runs added for the analysis of the Fermi level (methods run: r²SCAN) used 5.8 vCPU-hours.", "A calculation may also rest on runs that weren't added for it."]}}